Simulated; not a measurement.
{"formula": "YMn6Si6", "space_group": "P6/mmm", "property": "relaxed structure and formation energy", "method": {"name": "r²SCAN", "program": "dft", "known_error": "On magnetic metals in our tests, it missed measured formation enthalpies by 0.08 eV per atom and volumes by 2% on average. Its competing phases and elements may have used any of our builds. Put on one zero, their energies agreed within 0.13 meV per atom in nine of ten, but about one magnetic run in fifty ended in another state."}, "notes": ["A learned potential took the relaxation's first steps, and DFT finished it. No distortion of lower symmetry was looked for, except any that an order of spins or orbitals brings, so the crystal may be unstable against one.", "The hull is built from a list of measured and predicted phases of these elements, in the same method. Most of those were relaxed by a learned potential and then loosely by DFT, which in a few left the potential's cell as it was.", "In our tests the cohesive energies of 22 transition metals missed by 0.4 eV per atom on average, and a compound carries its elements' errors in proportion.", "The states at the Fermi level are averaged over about 0.1 eV.", "A label such as Si1 counts that element's sites, in the structure's order.", "The formation energy is relative to hcp Y (ferromagnetic in r²SCAN, unlike the real metal; the moments lower that metal by about 40 meV per Y atom), antiferromagnetic δ-Mn (lower in r²SCAN than its usual form) and diamond Si.", "Our list of phases has no other structure of this formula, so none was compared.", "r²SCAN can give a metal moments that are too large, or that the real one lacks, and can choose the wrong order."], "values": {"formation_energy_eV_per_atom": -0.402, "energy_above_hull_meV_per_atom": 45, "cohesive_energy_eV_per_atom": 4.36, "band_gap_eV": 0.0, "states_at_fermi_level_per_eV_per_atom": 0.21, "unenhanced_sommerfeld_coefficient_mJ_per_K2_per_mol_of_atoms": 0.49, "density_g_per_cm3": 5.59, "volume_Å3_per_atom": 13.42, "magnetic_order": "antiferromagnetic", "kind_of_order_is_decided_in_this_method": true, "net_moment_μB_per_formula_unit": 0.0, "dimensions_of_bonding": 3, "is_polar": false, "nearest_neighbours_Å": {"Si–Si": 2.37, "Mn–Si": 2.44, "Y–Si": 2.76}, "neighbours": {"Y": "8 Si (2 at 2.76 and 6 at 2.92 Å) and 12 Mn at 3.22 Å", "Mn": "6 Si (2 at 2.44, 2 at 2.47 and 2 at 2.64 Å), 4 Mn at 2.53 Å and 2 Y at 3.22 Å", "Si1": "6 Mn at 2.47 Å, 3 Y at 2.92 Å and 3 Si at 2.92 Å", "Si2": "6 Mn at 2.44 Å and 3 Si at 2.92 Å", "Si3": "1 Si at 2.37 Å, 6 Mn at 2.64 Å and 1 Y at 2.76 Å"}, "lowest_mixture_of_other_formulas": [{"formula": "MnSi", "space_group": "P2_13", "share_of_atoms": 0.615, "formation_energy_eV_per_atom": -0.332, "structure_is_from": "the Materials Project"}, {"formula": "YMn2Si2", "space_group": "I4/mmm", "share_of_atoms": 0.385, "formation_energy_eV_per_atom": -0.631, "structure_is_from": "the Materials Project"}], "energy_above_that_mixture_meV_per_atom": 45}, "structure": {"cell": {"a": 5.053, "c": 7.89}, "sites": [["Y", "1a", 0, 0, 0], ["Mn", "6i", 0.5, 0, 0.2521], ["Si", "2c", "1/3", "2/3", 0], ["Si", "2d", "1/3", "2/3", 0.5], ["Si", "2e", 0, 0, 0.3497]], "relaxed_in": "r²SCAN", "before_relaxation": {"source": "a guess, made by putting other elements into another crystal's structure, and relaxing or resizing it with learned potentials", "space_group": "P6/mmm", "cell": {"a": 5.016, "c": 7.939}, "sites": [["Y", "1a", 0, 0, 0], ["Mn", "6i", 0.5, 0, 0.2524], ["Si", "2c", "1/3", "2/3", 0], ["Si", "2d", "1/3", "2/3", 0.5], ["Si", "2e", 0, 0, 0.3508]]}}, "notes_on_the_results": {"notes": ["The relaxed crystal is itself among the listed phases, one built by analogy with a form of YMn₆Ge₆."]}, "run_times": {"relaxation_and_ground_state": ["The learned potential PET-OMat, first guess at the structure, which DFT may not use (13 atoms): 9 s on 4 vCPUs (AMD EPYC).", "r²SCAN single point, 8 runs (13 atoms): from 9 s (75 k-points, spin-polarised) to 17 s (320 k-points, spin-polarised, light settings) on 4 vCPUs (AMD EPYC), summing to 1.8 min.", "r²SCAN single point, 19 runs (spin-polarised): from 8 s (13 atoms, 8×8×8 k-mesh, light settings) to 42 s (26 atoms, 256 k-points, light settings) on 16 vCPUs (AMD EPYC), summing to 6.0 min.", "r²SCAN relaxation, 4 runs (spin-polarised): from 13 s (13 atoms, 320 k-points, 6 steps) to 32 s (13 atoms, 320 k-points, 7 steps) on 16 vCPUs (AMD EPYC), summing to 91 s.", "r²SCAN single point with band energies (26 atoms, 400 k-points, bands at 87 k-points, spin-polarised): 45 s on 16 vCPUs (AMD EPYC).", "Together these used 2.3 vCPU-hours."]}}